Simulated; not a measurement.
{"material": "amorphous Hf₁O₁.₂₂N₀.₅₂ on monolayer MoS₂", "family": "amorphous insulators on monolayer channels", "design": {"channel": "MoS2", "host": "Hf", "guest": null, "share": 0.3, "nitrogen": 0.3}, "what": "one periodic stack of amorphous Hf₁O₁.₂₂N₀.₅₂ and monolayer MoS₂, with two interfaces", "formula": "Hf41Mo12H8N22O53S24", "method": "A stack is periodic, with one perfect trigonal prismatic sheet of 12 formula units between the two faces of a film of the insulator. The film was melted and quenched alone by the learned potential PET-MAD, with every mass set to 25 u, and four hydrogens on each face, which extra anions balance (two H₂O in an oxide). Restraints kept it within 21 Å, the anions apart, and each hydrogen on an anion near its face. That potential, with D3's dispersion, laid the sheet on the film and set the stack's height. Then r²SCAN+rVV10 relaxed its atoms for up to about eight steps at Γ, and r²SCAN at one other k-point lined up the sheet and the film's middle by the potentials at their atoms. The insulator's edges are medians over 6 cells of the glass alone, which PET-MAD quenched and r²SCAN relaxed. They are from PBE0 with 1/ε∞ of exact exchange, in one snapshot of PET-MAD's zero-point and 300 K vibrations. The sheet is cut from the 2H crystal, as r²SCAN+rVV10 relaxes that. Its edges are the free sheet's in HSE06, each moved as spin–orbit coupling moves r²SCAN's. The code is our DFT code, but for the crystal, the spin–orbit shifts and the glass's ε∞, which are VASP's.", "check_against_measurements": {"summary": "This method failed its check, against 20 barriers for holes by photoemission on MoS₂ and WS₂ of one or more layers. A change of insulator was 1.31 eV off (root mean square), where 0.5 was allowed and predicting no change gives 1.28. The values were 1.0 eV off, and the worst, one each of TiO₂ and ZnO, 2.5 eV. Three changes of channel on silica were 0.95 eV off, against 0.57. Six conduction edges by internal photoemission were from 0.4 eV too low to 1.4 eV too high. These figures are from before hydrogen was tethered to the anions in the melt. The channel's gap, which the barrier for electrons subtracts, is unchecked, as are the density, the permittivity and the bonds.", "properties": {}}, "caveats": ["The barriers rest on the dipoles of the film's faces, which the potential and the assumed amount of hydrogen set, and the standard errors leave that out. The potential feels no long-range field, and nothing keeps a film unpolarised. So a stack's barriers are for the film's middle, between faces whose own can differ by 2 eV. An insulator that is grown on a sheet may meet it quite differently, and its screening of the sheet's gap isn't included.", "A stack has a gap if r²SCAN gives it over 0.3 eV at its one k-point. The others are averaged in, and the mean is unsound if they are the majority.", "By our own rule, a cell is partly crystallised if its cations' strongest Bragg peak is over half a perfect crystal's. Glassy ones have 0.15 to 0.4 of it, and some lie between.", "The hybrid's gaps of these glasses can miss those of real films by about 2 eV either way. Silica's is 9.9 eV against a measured 8.9 (Afanas'ev and Stesmans, 2000).", "The quick quench leaves defects in some films, such as molecules of water, or silicon with under four anions."], "against_photoemission": "This very pair wasn't compared. In the check's HfO₂ on multilayer MoS₂, the barrier for holes is 0.19 eV above the median of 2 series of measurements (whose values span 0.2 eV). Nitrogen moves the valence edge, and this design may miss by another amount.", "this_stack": {"electron_barrier_ev": 2.023, "hole_barrier_ev": 0.196, "r2scan_gap_at_one_k_point_ev": 1.663}, "mean_of_all_stacks": {"electron_barrier_ev": 1.967, "hole_barrier_ev": 0.253, "percent_with_a_gap": 100.0}, "partly_crystallised": false, "strongest_bragg_peak_of_the_cations": 0.347, "closest_pair_across_without_hydrogen": {"atoms": "S–O", "angstrom": 2.84}, "hydrogens_on_no_anion": 0, "oxygens_with_two_or_more_hydrogens": 0, "quench_ps": 13.8, "structure_from_learned_potential": {"lattice_angstrom": [[11.0, 0.0, 0.0], [-5.5, 9.526, 0.0], [0.0, 0.0, 22.906]], "sites_fractional": [["Mo", 0.156, 0.6655, 0.0599], ["S", 0.8218, 0.3305, 0.991], ["S", 0.8207, 0.3285, 0.1256], ["Mo", 0.3226, 0.9996, 0.0591], ["S", 0.9897, 0.665, 0.9911], ["S", 0.9871, 0.6659, 0.1255], ["Mo", 0.1554, 0.1661, 0.0578], ["S", 0.8202, 0.8305, 0.9912], ["S", 0.8248, 0.8338, 0.1275], ["Mo", 0.3203, 0.4976, 0.0614], ["S", 0.9879, 0.165, 0.9902], ["S", 0.9896, 0.1647, 0.1262], ["Mo", 0.489, 0.8339, 0.0614], ["S", 0.1573, 0.4996, 0.992], ["S", 0.1528, 0.4977, 0.1282], ["Mo", 0.4893, 0.3321, 0.059], ["S", 0.1565, 0.9994, 0.9903], ["S", 0.1557, 0.0015, 0.1257], ["Mo", 0.6573, 0.6649, 0.0609], ["S", 0.3238, 0.3361, 0.9917], ["S", 0.3217, 0.3299, 0.1268], ["Mo", 0.8221, 0.9982, 0.0588], ["S", 0.4884, 0.6663, 0.997], ["S", 0.4894, 0.6656, 0.1291], ["Mo", 0.6537, 0.1626, 0.0588], ["S", 0.3235, 0.8317, 0.9923], ["S", 0.3215, 0.8338, 0.1285], ["Mo", 0.8209, 0.4976, 0.0588], ["S", 0.4889, 0.1653, 0.9909], ["S", 0.4886, 0.1658, 0.1268], ["Mo", 0.989, 0.8332, 0.0584], ["S", 0.6548, 0.4994, 0.9913], ["S", 0.6562, 0.497, 0.1277], ["Mo", 0.9896, 0.3307, 0.0589], ["S", 0.6536, 0.9958, 0.9916], ["S", 0.6571, 0.9997, 0.1273], ["O", 0.1746, 0.605, 0.7782], ["Hf", 0.7994, 0.2336, 0.4218], ["N", 0.2758, 0.445, 0.5337], ["N", 0.5498, 0.5756, 0.4036], ["O", 0.6345, 0.1466, 0.241], ["Hf", 0.1866, 0.8849, 0.5014], ["Hf", 0.2075, 0.9918, 0.2905], ["Hf", 0.6922, 0.7408, 0.4593], ["O", 0.1365, 0.5912, 0.3285], ["Hf", 0.8748, 0.4497, 0.6295], ["N", 0.2466, 0.3797, 0.3894], ["Hf", 0.7435, 0.9004, 0.6765], ["N", 0.9566, 0.1726, 0.3993], ["O", 0.1067, 0.8367, 0.2329], ["O", 0.6967, 0.0725, 0.3531], ["Hf", 0.4612, 0.4395, 0.832], ["O", 0.3693, 0.7111, 0.4405], ["N", 0.9415, 0.725, 0.7808], ["Hf", 0.7056, 0.5957, 0.753], ["N", 0.1241, 0.8221, 0.3426], ["O", 0.7435, 0.5104, 0.6791], ["O", 0.8366, 0.201, 0.514], ["N", 0.3246, 0.6151, 0.6471], ["Hf", 0.3713, 0.5346, 0.4521], ["N", 0.8433, 0.0341, 0.6066], ["O", 0.9844, 0.0431, 0.8426], ["O", 0.8498, 0.6366, 0.3269], ["N", 0.0709, 0.8168, 0.5786], ["O", 0.1396, 0.3537, 0.7164], ["O", 0.8149, 0.557, 0.5662], ["O", 0.3493, 0.2451, 0.4687], ["O", 0.2833, 0.1482, 0.3635], ["Hf", 0.3715, 0.1505, 0.7795], ["Hf", 0.7617, 0.157, 0.7656], ["O", 0.3783, 0.9718, 0.3119], ["N", 0.385, 0.2362, 0.8584], ["O", 0.0327, 0.0014, 0.3342], ["Hf", 0.4514, 0.5796, 0.5958], ["Hf", 0.2666, 0.7788, 0.3793], ["Hf", 0.5436, 0.3258, 0.6658], ["O", 0.4492, 0.3939, 0.609], ["Hf", 0.5842, 0.791, 0.8072], ["O", 0.4977, 0.5881, 0.7602], ["O", 0.0817, 0.1821, 0.507], ["O", 0.2626, 0.412, 0.8155], ["N", 0.8141, 0.6534, 0.4472], ["O", 0.563, 0.9957, 0.5646], ["Hf", 0.4437, 0.1651, 0.4207], ["O", 0.5389, 0.3171, 0.3567], ["O", 0.5536, 0.1246, 0.7678], ["O", 0.6896, 0.9295, 0.4706], ["O", 0.6733, 0.5427, 0.8335], ["O", 0.9595, 0.3107, 0.6078], ["N", 0.7442, 0.804, 0.7567], ["O", 0.3977, 0.118, 0.6779], ["Hf", 0.3769, 0.3606, 0.3222], ["O", 0.5299, 0.661, 0.5168], ["Hf", 0.9655, 0.9299, 0.7641], ["Hf", 0.4333, 0.9499, 0.7169], ["O", 0.6838, 0.9908, 0.8217], ["N", 0.3472, 0.9533, 0.4371], ["O", 0.4463, 0.7719, 0.3302], ["N", 0.0839, 0.7179, 0.4447], ["Hf", 0.5919, 0.7158, 0.3249], ["Hf", 0.0575, 0.3767, 0.526], ["N", 0.9034, 0.0803, 0.7295], ["N", 0.1594, 0.1594, 0.6251], ["Hf", 0.1983, 0.6913, 0.6088], ["O", 0.9271, 0.2766, 0.8132], ["Hf", 0.8727, 0.034, 0.5194], ["Hf", 0.1364, 0.162, 0.417], ["Hf", 0.0778, 0.3812, 0.3426], ["O", 0.5981, 0.1274, 0.4525], ["Hf", 0.2773, 0.2508, 0.5537], ["Hf", 0.8735, 0.0447, 0.3254], ["N", 0.2395, 0.4221, 0.2745], ["N", 0.2475, 0.8442, 0.6717], ["O", 0.2806, 0.9274, 0.7789], ["O", 0.0006, 0.4202, 0.4481], ["Hf", 0.7006, 0.5047, 0.3829], ["Hf", 0.0189, 0.6602, 0.2801], ["O", 0.3112, 0.2069, 0.2563], ["O", 0.772, 0.8354, 0.3768], ["O", 0.1653, 0.1055, 0.7601], ["O", 0.9249, 0.4882, 0.2323], ["Hf", 0.1917, 0.989, 0.6335], ["Hf", 0.8673, 0.7428, 0.5982], ["Hf", 0.827, 0.2947, 0.2607], ["O", 0.8025, 0.2715, 0.69], ["O", 0.4397, 0.7867, 0.7546], ["Hf", 0.7195, 0.1384, 0.6071], ["O", 0.8301, 0.8327, 0.5305], ["Hf", 0.9214, 0.5552, 0.4861], ["O", 0.6272, 0.9959, 0.6804], ["Hf", 0.9722, 0.808, 0.3936], ["O", 0.2964, 0.071, 0.557], ["O", 0.0716, 0.9666, 0.4536], ["N", 0.0354, 0.5355, 0.5578], ["O", 0.3096, 0.8085, 0.5393], ["O", 0.9593, 0.8726, 0.6742], ["N", 0.497, 0.3585, 0.7491], ["O", 0.6579, 0.7137, 0.6321], ["Hf", 0.2994, 0.5534, 0.7372], ["Hf", 0.1219, 0.7315, 0.7453], ["Hf", 0.5599, 0.9805, 0.2908], ["O", 0.6653, 0.2895, 0.6045], ["O", 0.8603, 0.3575, 0.3445], ["O", 0.4977, 0.6422, 0.871], ["Hf", 0.0186, 0.1998, 0.6592], ["O", 0.5365, 0.5355, 0.2874], ["Hf", 0.0817, 0.2428, 0.7949], ["N", 0.6957, 0.8933, 0.2681], ["N", 0.9604, 0.225, 0.278], ["O", 0.0302, 0.5963, 0.6754], ["Hf", 0.4927, 0.9182, 0.4871], ["O", 0.7501, 0.3946, 0.4408], ["H", 0.3193, 0.2383, 0.2161], ["H", 0.295, 0.5257, 0.2639], ["H", 0.1909, 0.3697, 0.2375], ["H", 0.7191, 0.8835, 0.226], ["H", 0.9293, 0.6934, 0.8236], ["H", 0.8996, 0.0258, 0.8626], ["H", 0.4885, 0.6549, 0.9127], ["H", 0.3428, 0.1856, 0.8964]]}, "structure_after_r2scan": {"lattice_angstrom": [[11.0, 0.0, 0.0], [-5.5, 9.526, 0.0], [0.0, 0.0, 22.906]], "sites_fractional": [["Mo", 0.0341, 0.6092, 0.0535], ["S", 0.6998, 0.2759, 0.9852], ["S", 0.7026, 0.2803, 0.1212], ["Mo", 0.2004, 0.9427, 0.0551], ["S", 0.8685, 0.6111, 0.9849], ["S", 0.8676, 0.6099, 0.1216], ["Mo", 0.0338, 0.1092, 0.0537], ["S", 0.7025, 0.7783, 0.9864], ["S", 0.701, 0.7759, 0.1221], ["Mo", 0.2001, 0.4426, 0.0534], ["S", 0.867, 0.1091, 0.9855], ["S", 0.8679, 0.1109, 0.1221], ["Mo", 0.3678, 0.7774, 0.054], ["S", 0.0342, 0.4429, 0.9848], ["S", 0.0351, 0.4424, 0.1211], ["Mo", 0.3678, 0.2766, 0.0539], ["S", 0.0352, 0.9431, 0.9859], ["S", 0.0336, 0.9437, 0.1228], ["Mo", 0.5342, 0.6103, 0.0537], ["S", 0.2008, 0.2755, 0.9852], ["S", 0.2002, 0.2765, 0.1216], ["Mo", 0.7008, 0.9436, 0.0545], ["S", 0.3655, 0.6102, 0.9866], ["S", 0.3672, 0.6097, 0.1221], ["Mo", 0.535, 0.1103, 0.0549], ["S", 0.2012, 0.7777, 0.9859], ["S", 0.2007, 0.7743, 0.1217], ["Mo", 0.7011, 0.4445, 0.0527], ["S", 0.3675, 0.1078, 0.9873], ["S", 0.368, 0.1105, 0.1232], ["Mo", 0.8685, 0.7772, 0.0539], ["S", 0.5328, 0.4439, 0.9848], ["S", 0.5346, 0.4437, 0.1217], ["Mo", 0.8678, 0.277, 0.0532], ["S", 0.5349, 0.9444, 0.9861], ["S", 0.5339, 0.9429, 0.1231], ["O", 0.2185, 0.6286, 0.7805], ["Hf", 0.83, 0.2434, 0.4252], ["N", 0.3144, 0.4581, 0.5358], ["N", 0.5851, 0.5856, 0.4027], ["O", 0.6728, 0.1505, 0.2387], ["Hf", 0.2219, 0.9065, 0.5048], ["Hf", 0.2438, 0.0134, 0.2907], ["Hf", 0.729, 0.754, 0.4593], ["O", 0.1603, 0.5975, 0.3312], ["Hf", 0.9166, 0.4678, 0.6328], ["N", 0.2789, 0.3959, 0.3924], ["Hf", 0.7799, 0.9173, 0.6784], ["N", 0.9886, 0.1834, 0.4011], ["O", 0.1479, 0.8547, 0.2323], ["O", 0.7308, 0.0925, 0.355], ["Hf", 0.4969, 0.4585, 0.8341], ["O", 0.4098, 0.7229, 0.4451], ["N", 0.9789, 0.7421, 0.7834], ["Hf", 0.7436, 0.6129, 0.7561], ["N", 0.1724, 0.8415, 0.3422], ["O", 0.7839, 0.5325, 0.6807], ["O", 0.8714, 0.2124, 0.5168], ["N", 0.3646, 0.6348, 0.6486], ["Hf", 0.4108, 0.5463, 0.4543], ["N", 0.8813, 0.0493, 0.6085], ["O", 0.022, 0.0628, 0.8446], ["O", 0.8915, 0.6514, 0.3278], ["N", 0.106, 0.8323, 0.5816], ["O", 0.1822, 0.3722, 0.7176], ["O", 0.8512, 0.5727, 0.5685], ["O", 0.3813, 0.2419, 0.4666], ["O", 0.3066, 0.1684, 0.3614], ["Hf", 0.4119, 0.1685, 0.7807], ["Hf", 0.8031, 0.1745, 0.7672], ["O", 0.4376, 0.047, 0.3199], ["N", 0.4183, 0.2545, 0.8596], ["O", 0.0594, 0.0038, 0.3294], ["Hf", 0.4884, 0.5926, 0.5974], ["Hf", 0.2753, 0.767, 0.391], ["Hf", 0.5845, 0.3437, 0.6677], ["O", 0.4883, 0.4091, 0.611], ["Hf", 0.6253, 0.8069, 0.811], ["O", 0.535, 0.6047, 0.761], ["O", 0.1198, 0.1987, 0.5096], ["O", 0.3003, 0.4339, 0.8183], ["N", 0.852, 0.6688, 0.4465], ["O", 0.5988, 0.0147, 0.5655], ["Hf", 0.4679, 0.16, 0.4088], ["O", 0.575, 0.3374, 0.3544], ["O", 0.5928, 0.1406, 0.7702], ["O", 0.7253, 0.9432, 0.4733], ["O", 0.7078, 0.5762, 0.8385], ["O", 0.9958, 0.326, 0.6099], ["N", 0.7827, 0.8217, 0.7587], ["O", 0.4367, 0.1384, 0.6814], ["Hf", 0.4135, 0.3857, 0.3246], ["O", 0.5713, 0.6669, 0.5185], ["Hf", 0.0032, 0.9463, 0.7669], ["Hf", 0.4734, 0.9674, 0.7191], ["O", 0.7242, 0.0063, 0.8244], ["N", 0.3746, 0.9562, 0.4377], ["O", 0.4749, 0.7931, 0.331], ["N", 0.1157, 0.7312, 0.448], ["Hf", 0.6211, 0.7344, 0.3251], ["Hf", 0.095, 0.3919, 0.5285], ["N", 0.9422, 0.0984, 0.7312], ["N", 0.2001, 0.1786, 0.6252], ["Hf", 0.2377, 0.7099, 0.6108], ["O", 0.9676, 0.2932, 0.8152], ["Hf", 0.9102, 0.0457, 0.5214], ["Hf", 0.1717, 0.18, 0.4206], ["Hf", 0.1074, 0.3927, 0.3459], ["O", 0.6258, 0.138, 0.4508], ["Hf", 0.3192, 0.2649, 0.5539], ["Hf", 0.9058, 0.0556, 0.3262], ["N", 0.2695, 0.438, 0.2771], ["N", 0.2867, 0.8631, 0.6744], ["O", 0.3201, 0.9454, 0.7809], ["O", 0.0368, 0.4349, 0.4516], ["Hf", 0.7412, 0.5155, 0.3842], ["Hf", 0.0581, 0.677, 0.2794], ["O", 0.345, 0.2314, 0.2566], ["O", 0.8043, 0.8501, 0.3774], ["O", 0.2035, 0.1226, 0.7609], ["O", 0.9506, 0.4984, 0.2339], ["Hf", 0.2248, 0.0045, 0.6372], ["Hf", 0.8998, 0.7552, 0.6014], ["Hf", 0.8539, 0.3068, 0.2661], ["O", 0.8437, 0.2929, 0.6935], ["O", 0.4851, 0.807, 0.7574], ["Hf", 0.7575, 0.1554, 0.607], ["O", 0.8667, 0.8446, 0.5321], ["Hf", 0.9528, 0.5679, 0.4898], ["O", 0.6668, 0.0156, 0.6813], ["Hf", 0.0106, 0.8232, 0.3918], ["O", 0.3327, 0.0838, 0.561], ["O", 0.103, 0.9792, 0.4539], ["N", 0.073, 0.5513, 0.5608], ["O", 0.3443, 0.8251, 0.5408], ["O", 0.9984, 0.8926, 0.677], ["N", 0.5436, 0.3799, 0.7529], ["O", 0.6951, 0.7304, 0.6344], ["Hf", 0.34, 0.5741, 0.7384], ["Hf", 0.1605, 0.7501, 0.7477], ["Hf", 0.5858, 0.998, 0.2962], ["O", 0.7055, 0.3074, 0.6081], ["O", 0.8896, 0.3724, 0.3493], ["O", 0.5253, 0.6566, 0.8759], ["Hf", 0.0583, 0.217, 0.6604], ["O", 0.5646, 0.5598, 0.2847], ["Hf", 0.1234, 0.2619, 0.7957], ["N", 0.7258, 0.9107, 0.2707], ["N", 0.9908, 0.2405, 0.2802], ["O", 0.0705, 0.6144, 0.6785], ["Hf", 0.528, 0.9344, 0.4882], ["O", 0.7855, 0.4071, 0.4448], ["H", 0.365, 0.262, 0.2168], ["H", 0.3176, 0.5384, 0.2619], ["H", 0.2202, 0.3728, 0.2429], ["H", 0.7505, 0.9127, 0.2278], ["H", 0.9671, 0.7122, 0.8264], ["H", 0.9343, 0.049, 0.8609], ["H", 0.4446, 0.6473, 0.8972], ["H", 0.3536, 0.1992, 0.893]]}, "definitions": "The barrier for holes is the channel's valence edge less the insulator's, and that for electrons is the insulator's conduction edge less the channel's. By our own rule, the glass's valence edge passes over one filled level for every 20 anions, which in oxides usually puts it 0.2 to 0.7 eV under the highest, and with nitrogen can put it further. Its conduction edge passes over up to as many empty levels that are spread over fewer than ten atoms.", "run_times": ["r²SCAN and HSE06 on the channel in our DFT code, 2 runs (3 to 12 atoms): 8 to 30 s each on 16 vCPUs (AMD EPYC, Intel Xeon).", "melt, quench and vibrations of the glass with PET-MAD, 6 runs (104 atoms): 945 to 2,884 s each on 4 vCPUs (AMD EPYC, Intel Xeon).", "r²SCAN relaxation of the glass in our DFT code, 6 runs (104 atoms): 218 to 362 s each on 16 vCPUs (AMD EPYC, Intel Xeon).", "levels of the glass in our DFT code, once with HSE06 and twice with dielectric-dependent PBE0, 6 runs (104 atoms): 527 to 971 s each on 16 vCPUs (AMD EPYC, Intel Xeon).", "melt and quench of the film with PET-MAD, 16 runs (124 atoms): 1,357 to 2,282 s each on 4 vCPUs (AMD EPYC).", "relaxation of the sheet on the film with PET-MAD and D3, 16 runs (160 atoms): 443 to 785 s each on 4 vCPUs (AMD EPYC).", "r²SCAN+rVV10 relaxation of the stack in our DFT code, 16 runs (160 atoms): 95 to 432 s each on 16 vCPUs (AMD EPYC, Intel Xeon)."]}